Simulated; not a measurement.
{"formula": "Y2CoNi", "space_group": "P2_1/m", "property": "electric field gradients and quadrupole couplings", "method": {"name": "r²SCAN", "program": "our DFT code", "known_error": "In our tests on 74 crystals, none a known magnet or with a U, 83 quadrupole couplings lay typically 10% from the measured ones, but small ones can be far off, and in four salts with nearly degenerate d orbitals Fe's Mössbauer splittings were mostly 1.6 to 3 times too large."}, "notes": ["The gradients are for atoms at rest. Vzz is the tensor's principal value of largest size. A coupling is the size of eQVzz/h, for the isotope's tabulated quadrupole moment Q (Stone, IAEA, INDC(NDS)-0833, 2021). A site's number counts its element's sites in the structure's order.", "The gradient at Ni is less sure than the known error says. In our repeats of gradients over 0.3 × 10²¹ V/m² that passed our other checks, our DFT code's and VASP's sizes differed by over a quarter at 17 of 48 sites of Ni and 12 of 44 of Ir, against 4% of all others.", "The gradients are those of the magnetic state, whose order, uneven filling of the orbitals or slight distortion can give a site a gradient or an asymmetry that the structure's symmetry forbids. Where it makes a site's atoms differ, the largest is given. An NQR line leaves out the hyperfine field of that order, which would split it.", "The remaining notes are on the crystal's structure and ground state.", "r²SCAN puts the magnetic metals Cr, Fe and Co too low in energy beside many of their compounds, so one that has been made can seem unstable, most of all where that element is among its competing phases.", "A non-collinear magnetic order, of which none was calculated, may be lower.", "r²SCAN can give a metal moments that are too large, or that the real one lacks, and can choose the wrong order."], "caution": "Some of these results are doubtful; see the notes after them.", "structure": {"cell": {"a": 5.769, "b": 3.822, "c": 7.902, "beta": 110.36}, "sites": [["Y", "2e", 0.2147, 0.25, 0.4294], ["Y", "2e", 0.2178, 0.25, 0.9285], ["Co", "2e", 0.6293, 0.25, 0.2812], ["Ni", "2e", 0.6272, 0.25, 0.7836]], "relaxed_in": "r²SCAN", "starting_structure": "a calculated one from the Alexandria database"}, "values": {"sites": {"Y1": {"Vzz_1e21_V_per_m2": -1.97, "asymmetry": 0.17}, "Y2": {"Vzz_1e21_V_per_m2": -2.07, "asymmetry": 0.21}, "Co": {"Vzz_1e21_V_per_m2": 1.89, "asymmetry": 0.33, "Vzz_axis": "along b", "isotope": "59Co", "quadrupole_coupling_size_MHz": 19.2, "highest_NQR_line_MHz": 4.07}, "Ni": {"Vzz_1e21_V_per_m2": 1.39, "asymmetry": 0.84, "isotope": "61Ni", "quadrupole_coupling_size_MHz": 5.43, "highest_NQR_line_MHz": 3.01}}}, "ground_state": {"method": "r²SCAN", "program": "our DFT code", "energy_above_hull_meV_per_atom": 51, "magnetic_order": "antiferromagnetic"}, "notes_on_the_results": {"notes": ["By Löwdin's projections, Co's d orbitals hold 7.90 electrons, and dxy + dx²−y² − (dxz + dyz)/2 − dz² is +0.13, with z along the axis of Vzz. These counts move charge from anions to cations, so they compare only between sites with like neighbours, and to about 0.03 electron. A positive imbalance makes Vzz more positive, but uneven p orbitals, which aren't counted, often outweigh it.", "At Y1, Y2 and Ni, a coarser mesh of k-points may change the gradient by up to a quarter, or by 0.04 × 10²¹ V/m² where it is small.", "Where the asymmetry is near 1, Vzz's sign and axis say little."]}, "run_times": {"this_property": ["Our DFT code, r²SCAN single point with electric field gradients, 2 runs (8 atoms, spin-polarised): 4.9 min (1,134 k-points) and 9.9 min (2,376 k-points) on 16 vCPUs (Intel Xeon).", "Our DFT code, r²SCAN single point (8 atoms, 560 k-points, spin-polarised): 1.9 min on 16 vCPUs (AMD EPYC).", "Together these used 4.5 vCPU-hours."]}}